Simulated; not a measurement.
{"formula": "OsB2", "space_group": "P6_3/mmc", "property": "plasma frequency and Fermi velocity", "method": {"name": "r²SCAN", "program": "The DFT code and BoltzTraP2 26.3.1", "known_error": "In our tests on 28 metals, its plasma frequencies missed the measured ones by 13% in the median and were mostly too high, most of all in the magnets Fe and FeSn, at 1.7 and 2.6 times the measured."}, "notes": ["BoltzTraP2 interpolated the bands from 1840 irreducible k-points. The sums over the Fermi surface are at 300 K, without spin–orbit coupling. The plasma frequency is Drude's, unscreened. All electrons are taken to have one mean free path λ, which isn't calculated. Correlations that make electrons heavier are left out."], "structure": {"cell": {"a": 2.931, "c": 7.29}, "sites": [["Os", "2c", "1/3", "2/3", 0.25], ["B", "4f", "1/3", "2/3", 0.5531]], "relaxed_in": "r²SCAN", "starting_structure": "a calculated one from the Materials Cloud three-dimensional crystals database, as copied in the data set Massive Atomic Diversity"}, "values": {"plasma_frequency_eV": 3.83, "rms_fermi_velocity_1e5_m_per_s": 4.01, "resistivity_times_mean_free_path_1e-16_ohm_m2": 14.8, "lowest_plasma_frequency_eV": 3.13, "highest_plasma_frequency_eV": 4.95, "resistivity_times_mean_free_path_along_best_axis_1e-16_ohm_m2": 9.85, "resistivity_times_mean_free_path_along_worst_axis_1e-16_ohm_m2": 19.8}, "ground_state": {"method": "r²SCAN", "program": "dft", "energy_above_hull_meV_per_atom": 13, "magnetic_order": "none"}, "notes_on_the_results": {"notes": ["The plasma frequency is 3.13 eV in the ab plane and 4.95 along c, with a root mean square of 3.83. On their own k-mesh, these sums have 0.32 states per eV and atom at the Fermi level.", "The resistivity times λ is 19.8 × 10⁻¹⁶ Ω m² in the ab plane and 9.85 along c, with a harmonic mean of 14.8.", "The remaining notes are on the crystal's structure and ground state.", "The crystal lies 13 meV per atom above another structure of this formula, a measured one (COD 1510804) in space group Pmmn."]}, "run_times": {"this_property": ["r²SCAN single point with band energies, 5 runs (6 atoms, 1,014 k-points): from 10 s (bands at 320 k-points) to 12 s (bands at 260 k-points) on 4 vCPUs (AMD EPYC), summing to 55 s.", "r²SCAN single point with band energies, 2 runs (6 atoms, 1,014 k-points): 8 s (bands at 672 k-points) and 9 s (bands at 1,840 k-points) on 16 vCPUs (AMD EPYC).", "BoltzTraP2, band interpolation and Boltzmann transport, 4 runs (6 atoms): from 7 s (3 bands, 120 irreducible k-points) to 31 s (4 bands, 1,840 irreducible k-points) on 4 vCPUs (Intel Xeon), summing to 65 s.", "Together these used 13 vCPU-minutes."]}}